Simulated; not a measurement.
{"reaction": "HfCl3(NH2) → HfCl2(NH2) + Cl", "what": "Loss of Cl from amidotrichlorohafnium as a radical, in the gas", "ligands": {"NH2": "amido"}, "about": "Each species is calculated as one uncharged molecule in vacuum, in its lowest form found, whatever its form in a real solid, liquid or vapour. Molecules are chosen to fill series, and some have never been made.", "series": ["Loss of Cl from MCl3(NH2) as a radical, in the gas", "Loss of X from Hf(NH2)X3 as a radical, in the gas", "Loss of Cl from HfCl3Z as a radical, in the gas", "Loss of Cl from HfClₙ(NH2)₄₋ₙ as a radical, in the gas"], "method": {"program": "The DFT code, in Gaussian basis sets, with all electrons and scalar relativity (X2C).", "structures": "Shapes, conformers and spins were searched with the learned potential OrbMol-v2. The lowest few of each spin were then relaxed in PBE0-D3(BJ), which also gave the harmonic vibrations. That used x2c-TZVPPall on C and H, and the energies' basis on other atoms.", "energies": "Single points on those structures, each with a search for lower electronic states, in x2c-TZVPPall (quadruple zeta from K on) with added diffuse functions, and with no counterpoise correction. Open shells are unrestricted, and so is a singlet where that lowers it. Each species has the spin that is lowest in ωB97M-V, which is the main method. ωB97M(2) is a double hybrid. Its second-order term can fail badly for a partly filled d shell, above all in the first row.", "CCSD(T)": "On restricted Hartree–Fock orbitals, in x2c-TZVPPall, plus MP2's change on going to x2c-QZVPPall with added diffuse functions. Hf to Hg instead have cc-pwCVTZ-PP and cc-pwCVQZ-PP, with core potentials. The valence is correlated, with any shells just under it, and the rest is frozen. It isn't extrapolated to a complete basis.", "thermal_terms": "An ideal gas at 1 bar, of rigid rotors with PBE0-D3(BJ)'s unscaled harmonic vibrations. The entropy of modes under about 100 cm⁻¹ is damped by Grimme's formula. Only one conformer counts, so entropies and free energies of floppy molecules are rough. All the methods share these terms, and the spin–orbit shift.", "charges_and_bond_orders": "Intrinsic charges and spin populations come from the DFT code's own form of intrinsic atomic orbitals, and bond orders are Wiberg–Mayer indices in similar orbitals.", "spin_orbit_coupling": "Its shift is that of self-consistent two-component PBE0, in a triple-zeta basis with spin–orbit core potentials on heavy atoms. A light degenerate radical has its first-order lowering instead, and a free F, Cl or Br atom has its hydride's shift plus that lowering (an atom's from the DFT code's built-in PBE atom)."}, "check_against_measurements": "This reaction counts as unchecked, as the check had too few cases like it. On 30 measured transition metals' bond enthalpies (nearly all to F, Cl or methyl, and none of them to Zr or Hf), ωB97M-V is off by a mean of 18 kJ/mol (4.8%), and passes the marks that were set beforehand.", "check_of_the_search": "Of 139 random reactions that were searched again, with 2.5 times the effort and other random starts, 0 of 263 species and 2 of 32 saddles came out over 4 kJ/mol lower. The largest fall in a barrier was 41 kJ/mol (13%). The reaction enthalpies moved by a mean of 0.1 kJ/mol (0.04%). That leaves out 1 whose repeat hadn't ended.", "products_less_reactants": {"enthalpy_at_298_K_kJ_per_mol": {"ωB97M-V": 508.6, "PBE0-D3(BJ)": 502.3, "r²SCAN-D4": 506.8, "ωB97M(2)": 506.0, "CCSD(T)": 504.6}, "agreement": "The 5 values agree on its sign. They span 6 kJ/mol, or 1% of ωB97M-V's.", "its_parts_kJ_per_mol": {"ωB97M-V electronic energy": 514.4, "spin–orbit shift": -3.9, "PBE0-D3(BJ) zero-point energy": -3.2, "heating to 298 K": 1.3}, "PBE0-D3(BJ)_entropy_at_298_K_J_per_mol_K": 130, "ωB97M-V_Gibbs_energy_at_1_bar_kJ_per_mol": {"298 K": 470, "500 K": 443, "700 K": 416}, "D3(BJ)_dispersion's_part_of_PBE0's_value_kJ_per_mol": 7.3}, "the_broken_bond_in_PBE0-D3(BJ)": {"ligand": "Cl", "distances_Å": {"Hf–Cl": 2.327}, "bond_order": 1.0, "relaxed_force_constant_N_per_m": 243, "ligand's_intrinsic_charge_e": -0.36, "ligand's_Bader_charge_e": -0.64, "electronic_energy_to_part_the_unrelaxed_fragments_kJ_per_mol": 534, "their_relaxation_afterwards_kJ_per_mol": {"the rest": -27, "the ligand": 0}}, "ceilings_on_the_rate": {"method": "A rough ceiling, as no path was searched: the equilibrium constant, times the rate at which the two products would rejoin if every collision of hard spheres 5 Å across did so, and at most kT/h. A barrier to rejoining, a change of spin or the need to line up makes the real rate lower, perhaps by powers of ten. It's the forward rate alone, in the high-pressure limit, so a small molecule at a reactor's pressure can be far slower, and a surface far faster. The rates aren't checked against measurements, and an error of 10 kJ/mol changes one 8-fold at 300 °C. The methods share their entropies, whose error can be tenfold too, and isn't in the spread.", "200 °C": {"log10_of_the_rate_per_s": {"ωB97M-V": -39.5, "PBE0-D3(BJ)": -38.8, "r²SCAN-D4": -39.3, "ωB97M(2)": -39.2, "CCSD(T)": -39.0}, "spread_across_methods_in_powers_of_ten": 0.7, "in_ωB97M-V": {"set_by": "the products' parting", "ΔH_kJ_per_mol": 508, "log10_of_the_prefactor_of_exp(−ΔH/RT)_per_s": 16.6}}, "300 °C": {"log10_of_the_rate_per_s": {"ωB97M-V": -29.7, "PBE0-D3(BJ)": -29.1, "r²SCAN-D4": -29.5, "ωB97M(2)": -29.5, "CCSD(T)": -29.3}, "spread_across_methods_in_powers_of_ten": 0.6, "in_ωB97M-V": {"set_by": "the products' parting", "ΔH_kJ_per_mol": 508, "log10_of_the_prefactor_of_exp(−ΔH/RT)_per_s": 16.6}}, "400 °C": {"log10_of_the_rate_per_s": {"ωB97M-V": -22.8, "PBE0-D3(BJ)": -22.3, "r²SCAN-D4": -22.7, "ωB97M(2)": -22.6, "CCSD(T)": -22.5}, "spread_across_methods_in_powers_of_ten": 0.5, "in_ωB97M-V": {"set_by": "the products' parting", "ΔH_kJ_per_mol": 508, "log10_of_the_prefactor_of_exp(−ΔH/RT)_per_s": 16.6}}}, "species": [{"species": "HfCl3(NH2)", "name": "amidotrichlorohafnium", "formula": "H2Cl3HfN", "spin": "singlet", "starts_relaxed": {"by the learned potential": 24, "by DFT, until clearly higher": 3}, "in_PBE0-D3(BJ)": {"bonds_to_the_centre": [{"ligand": "Cl", "count": 3, "distances_Å": {"Hf–Cl": 2.32}, "bond_order": 1.04, "relaxed_force_constant_N_per_m": 237, "ligand's_intrinsic_charge_e": -0.34}, {"ligand": "NH2", "count": 1, "distances_Å": {"Hf–N": 1.981}, "bond_order": 1.15, "relaxed_force_constant_N_per_m": 374, "ligand's_intrinsic_charge_e": -0.27}], "angles_degrees": {"Cl–Hf–Cl": [110, 114], "Cl–Hf–N": [107, 109]}, "centre's_charge_e": {"intrinsic": 1.31, "Bader": 2.45}, "dipole_moment_D": 2.62, "highest_filled_level_eV": -8.35, "orbital_gap_eV": 6.73, "zero_point_energy_kJ_per_mol": 72.9, "entropy_at_298_K_J_per_mol_K": 396, "strongest_harmonic_infrared_bands_[cm⁻¹,km/mol]": [[382, 136], [475, 179], [666, 92], [1534, 62], [3564, 83]], "atoms_Å": "Hf 0.000 0.000 0.000; Cl 0.417 -2.214 -0.552; Cl -0.818 1.278 -1.755; Cl 1.936 0.978 0.845; N -1.392 -0.008 1.410; H -1.541 -0.750 2.081; H -2.054 0.735 1.586"}}, {"species": "HfCl2(NH2)", "name": "amidodichlorohafnium", "formula": "H2Cl2HfN", "spin": "doublet", "⟨S²⟩_in_ωB97M-V": 0.751, "starts_relaxed": {"by the learned potential": 24, "by DFT, until clearly higher": 5}, "in_PBE0-D3(BJ)": {"bonds_to_the_centre": [{"ligand": "Cl", "count": 2, "distances_Å": {"Hf–Cl": 2.328}, "bond_order": 1.01, "relaxed_force_constant_N_per_m": 234, "ligand's_intrinsic_charge_e": -0.37}, {"ligand": "NH2", "count": 1, "distances_Å": {"Hf–N": 1.984}, "bond_order": 1.19, "relaxed_force_constant_N_per_m": 362, "ligand's_intrinsic_charge_e": -0.28}], "angles_degrees": {"Cl–Hf–Cl": [129], "Cl–Hf–N": [116]}, "centre's_charge_e": {"intrinsic": 1.03, "Bader": 1.93}, "centre's_intrinsic_spin_population": 1.05, "dipole_moment_D": 2.52, "highest_filled_level_eV": -5.42, "orbital_gap_eV": 3.46, "zero_point_energy_kJ_per_mol": 69.7, "entropy_at_298_K_J_per_mol_K": 361, "strongest_harmonic_infrared_bands_[cm⁻¹,km/mol]": [[373, 69], [515, 109], [657, 85], [1538, 60], [3557, 67]], "atoms_Å": "Hf 0.000 0.000 0.000; Cl -0.686 2.171 0.484; Cl 1.560 -0.710 -1.575; N -0.857 -1.433 1.071; H -0.673 -2.424 0.987; H -1.553 -1.297 1.793"}}, {"species": "Cl", "name": "chlorine atom", "formula": "Cl", "smiles": "[Cl]", "spin": "doublet", "⟨S²⟩_in_ωB97M-V": 0.752}], "run_times": ["search over shapes, conformers and spins, with the learned potential OrbMol-v2, 2 runs (6 to 7 atoms): 20 to 22 s each on 4 vCPUs (AMD EPYC).", "PBE0-D3(BJ) relaxations and vibrations, in the DFT code, 3 runs (1 to 7 atoms): 5 to 1,214 s each on 4 vCPUs (AMD EPYC, Intel Xeon).", "single points in four functionals, with PBE0's charges and bond orders, in the DFT code, 3 runs (1 to 7 atoms): 7 to 141 s each on 4 vCPUs (AMD EPYC, Intel Xeon).", "PBE0 single points without and with spin–orbit coupling, in the DFT code, 3 runs (2 to 7 atoms): 3 to 60 s each on 4 vCPUs (AMD EPYC).", "CCSD(T) in a triple-zeta basis, and MP2 in a quadruple-zeta one, in the DFT code, 2 runs (6 to 7 atoms): 29 to 126 s each on 16 vCPUs (AMD EPYC).", "CCSD(T) in a triple-zeta basis, and MP2 in a quadruple-zeta one, in the DFT code (1 atoms): 4 s on 4 vCPUs (AMD EPYC).", "PBE0-D3(BJ) single points of the two unrelaxed fragments, in the DFT code (6 atoms): 21 s on 4 vCPUs (AMD EPYC)."]}